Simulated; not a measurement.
{"formula": "Ti2NbGa3", "space_group": "Cmmm", "property": "Bader charges", "method": {"name": "r²SCAN, with Bader's analysis of the density", "program": "our DFT code", "known_error": "In our tests on over 100 crystals, our DFT code's and VASP's mean charges of an element differed by 0.01 e in the median, and by about 0.3 e at most, in perchlorates, where our DFT code's match a calculation with all the electrons."}, "notes": ["Sites are numbered by element in the order of the structure's list, and are given only where an element's atoms differ by 0.05 e or more.", "A Bader charge is not an oxidation state: in a salt it's usually smaller, and in an alloy it also counts how the atoms share the space.", "Our own script averages the atoms' charges, and gives any maximum of the density on a bond between two like atoms of a non-metal or metalloid to those atoms.", "Electrons between the atoms, as in an electride, count as an atom's unless the density has a maximum there."], "values": {"mean_charges_e": {"Ti": 1.03, "Nb": 0.38, "Ga": -0.81}, "charges_of_unlike_sites_e": {"Ga1": -0.75, "Ga2": -0.84}, "mean_basin_volumes_Å3": {"Ti": 11.5, "Nb": 16.9, "Ga": 18.1}}, "structure": {"cell": {"a": 3.965, "b": 11.907, "c": 3.989}, "sites": [["Ti", "4i", 0, 0.3332, 0], ["Nb", "2a", 0, 0, 0], ["Ga", "2c", 0.5, 0, 0.5], ["Ga", "4j", 0, 0.1691, 0.5]], "relaxed_in": "r²SCAN", "starting_structure": "a calculated one from the Alexandria database"}, "ground_state": {"method": "r²SCAN", "program": "our DFT code", "energy_above_hull_meV_per_atom": 26, "magnetic_order": "none"}, "run_times": {"this_property": ["Our DFT code, r²SCAN single point with Bader charges (6 atoms, 972 k-points): 20 s on 4 vCPUs (AMD EPYC)."]}}